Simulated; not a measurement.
{"formula": "La2ScIr4Sb3", "space_group": "P-4m2", "property": "Mössbauer parameters", "of": {"nucleus": "121Sb"}, "method": {"name": "r²SCAN", "program": "dft", "known_error": "In our tests its isomer shifts missed 16 measured ones by 0.5 mm/s on average, and its quadrupole couplings missed 83 measured ones of various elements, three of them Sb's, by 10% in the median."}, "notes": ["The parameters are for atoms at rest. Velocities are for the γ ray of 37.13 keV. The coupling is eQVzz, for the ground level's tabulated quadrupole moment Q of −543 mb (Stone, IAEA, INDC(NDS)-0833, 2021). A site's number counts its element's sites in the structure's order.", "The isomer shift is against InSb, from the density at the nucleus by a straight line that is fitted to the measured shifts of 16 sites. In our tests that line put InSb itself at +0.47 mm/s, and not at zero. How well it ranks similar crystals hasn't been tested.", "Spin–orbit coupling is left out, which can move the gradients at and beside Ir and Sb. In our tests it moved some heavy elements' by next to nothing, and Bi's in Bi₂Se₃ by over half."], "structure": {"cell": {"a": 4.341, "c": 11.424}, "sites": [["La", "2g", 0, 0.5, 0.2564], ["Sc", "1a", 0, 0, 0], ["Ir", "1c", 0.5, 0.5, 0.5], ["Ir", "1d", 0, 0, 0.5], ["Ir", "2g", 0, 0.5, 0.86], ["Sb", "1b", 0.5, 0.5, 0], ["Sb", "2g", 0, 0.5, 0.6326]], "relaxed_in": "r²SCAN", "starting_structure": "a calculated one from the Alexandria database"}, "values": {"sites": {"Sb1": {"isomer_shift_mm_per_s": 2.92, "quadrupole_coupling_mm_per_s": -3.17, "Vzz_1e21_V_per_m2": 7.22, "asymmetry": 0, "Vzz_axis": "along c"}, "Sb2": {"isomer_shift_mm_per_s": 2.61, "quadrupole_coupling_mm_per_s": 3.08, "Vzz_1e21_V_per_m2": -7.03, "asymmetry": 0.56, "Vzz_axis": "along c (towards a neighbouring Ir)"}}, "mean_isomer_shift_mm_per_s": 2.71}, "ground_state": {"method": "r²SCAN", "program": "dft", "energy_above_hull_meV_per_atom": 95, "magnetic_order": "none"}, "notes_on_the_results": {"notes": ["By Löwdin's projections, Sb1's valence shell holds 1.51 s and 3.67 p electrons, of which the p orbital along the axis of Vzz holds 1.17 electrons, and the two across it 1.25 each on average; Sb2's valence shell holds 1.49 s and 3.43 p electrons, of which the p orbital along the axis of Vzz holds 1.17 electrons, and the two across it 1.13 each on average. These counts move charge from anions to cations, so they compare only between sites with like neighbours, and to about 0.03 electron. In our tests an imbalance of under 0.2 electron followed the gradient poorly. In a few test crystals an s electron was worth about −19 mm/s of shift, and a p electron +1."]}, "run_times": {"this_property": ["r²SCAN single point with electric field gradients (10 atoms, 1,960 k-points): 28 s on 16 vCPUs (AMD EPYC).", "r²SCAN single point with electric field gradients (10 atoms, 864 k-points): 39 s on 4 vCPUs (AMD EPYC).", "r²SCAN single point (10 atoms, 384 k-points): 42 s on 4 vCPUs (AMD EPYC).", "Together these used 13 vCPU-minutes."]}}